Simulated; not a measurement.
{"formula": "Ge(SO3)2", "space_group": "P2_1/c", "property": "point defect", "of": {"defect": "Dy on Ge's site"}, "method": {"name": "HSE06 supercell at one k-point, with the atoms held where r²SCAN left them after a search in PBEsol, and corrected for its size, with the 4f electrons of Dy held in the core, as many as Dy³⁺ has", "program": "VASP 6.6.1, with our DFT code for the band gap and the permittivities, and pydefect 0.10.1 for the correction", "known_error": "This sort of defect wasn't checked systematically, but donors' levels deeper than 0.1 eV were 0.3 eV from measured ones on average, and anion vacancies' 0.5 eV; any level at which the 4f shell of Dy gains or loses an electron is missing, and so is any charge that needs one."}, "notes": ["Charges from +3 to −1 were calculated, in a supercell of 72 atoms whose images lie 9.8 Å apart. There, at one mean-value k-point, away from Γ, VASP relaxed 17 defect structures with PBEsol, and then, with r²SCAN, the best at each charge that the defect held. A relaxation stops, often at its first step in the second functional, once it is predicted to gain under 4 meV more in the first or 8 meV in the second, and that gain is counted. One that runs out of steps may have up to 50 meV left. The size correction (after Kumagai and Oba) uses a static permittivity of 6.0 to 8.7 by axis.", "The 4f electrons of Dy are held in the core, so any band edge, level or trapping that they would bring is left out.", "This Dy has no valence electron left to give once the defect's charge is −1, so at +1 the further holes are on the host's atoms. Only the nearest neighbours are listed, so longer bonds may be left out.", "The remaining notes are on the crystal's structure and ground state.", "The gap in r²SCAN is typically 20 to 30% too narrow, by our tests."], "caution": "Some of these results are doubtful; see the notes after them.", "values": {"host_band_gap_eV": 5.07, "stable_charges": [1, 0, -1], "further_charges_may_be_stable": true, "transition_levels": [{"charges": "+1/0", "above_valence_band_eV": 1.28, "below_conduction_band_eV": 3.79}, {"charges": "0/-1", "above_valence_band_eV": 2.32, "below_conduction_band_eV": 2.75}]}, "structure": {"cell": {"a": 4.907, "b": 6.643, "c": 8.67, "beta": 123.88}, "sites": [["Ge", "2a", 0, 0, 0], ["S", "4e", 0.32, 0.1866, 0.8086], ["O", "4e", 0.206, 0.0934, 0.2457], ["O", "4e", 0.2771, 0.1717, 0.9733], ["O", "4e", 0.3035, 0.7152, 0.5857]], "relaxed_in": "r²SCAN", "starting_structure": "a guess, made by putting other elements into another crystal's structure, and relaxing or resizing it with learned potentials"}, "ground_state": {"method": "r²SCAN", "program": "our DFT code", "energy_above_hull_meV_per_atom": 32, "magnetic_order": "none"}, "notes_on_the_results": {"notes": ["VASP then ran HSE06 on four of the defect's structures and on the perfect cell, with the atoms held. Those are the states that were stable in r²SCAN or might become so, and the hybrid hasn't tested any other charge. The valence-band top is the perfect cell's highest level, moved by r²SCAN's step from its k-point to the true top, and the gap of 5.1 eV is HSE06's by our DFT code.", "A charge of +2 isn't counted, since in r²SCAN the last carrier at +2 lies on the host, and is repelled by the defect.", "As the Fermi level rises through the gap, the defect's charge seems to go from +2 to +1, then 0, then −1. (+2/+1) isn't settled, and came out 0.33 eV above the valence-band top and 4.74 eV below the conduction-band bottom. (+1/0) lies 1.28 eV above the valence-band top and 3.79 eV below the conduction-band bottom. (0/−1) lies 2.32 eV above the valence-band top and 2.75 eV below the conduction-band bottom.", "Counting from the valence-band top, the study from r²SCAN's energies, in the same gap, has (+2/+1) at 0.45 eV; (+1/0) at 1.32 eV; (0/−1) at 2.30 eV. Not all of that study's levels are settled.", "At a charge of −1, it has 6 O at 2.20 Å, where Ge had 6 O at 1.89 Å. At a charge of 0, with one unpaired electron and 73% of the atoms' spin on one S and one O, it has 6 O at 2.17 to 2.38 Å, where Ge had 6 O at 1.89 Å, and lies 0.3 Å off the site, and one O atom has moved 2.2 Å off its site. At a charge of +1, it has 7 O at 2.20 to 2.55 Å, where Ge had 6 O at 1.89 Å, and lies 0.3 Å off the site, and one O atom has moved 2.2 Å off its site. At a charge of +2, with one unpaired electron and 94% of the atoms' spin on one S and three O, it has 7 O at 2.19 to 2.50 Å, where Ge had 6 O at 1.89 Å, and lies 0.4 Å off the site, and one O atom has moved 2.3 Å off its site.", "At a charge of 0, HSE06 leaves a force of 1.0 eV/Å, net of any in the perfect cell, on an atom, so that state might gain up to some tenths of an eV by relaxing.", "In the study in r²SCAN, the last hole at a charge of +1 is bound hardly more deeply, if at all, than one that traps itself in the perfect crystal, which gains 1.32 eV with its self-interaction avoided. So it may belong or pass to the host, and that charge may not be stable. HSE06 often makes so wide a gap too narrow, by a few tenths of an eV or, in the widest, by over 2 eV, so levels may lie further from one edge or both than is given, and one just inside the true gap may be missed."]}, "run_times": {"this_property": ["Our DFT code, r²SCAN single point (18 atoms, 48 k-points): 13 s on 4 vCPUs (Intel Xeon).", "Our DFT code, HSE06 single point with band energies (18 atoms, 24 k-points, bands at 1 k-point): 39 s on 16 vCPUs (AMD EPYC).", "Our DFT code, r²SCAN single point with band energies (18 atoms, 72 k-points, bands at 4 k-points): 13 s on 4 vCPUs (AMD EPYC).", "Our DFT code, r²SCAN DFPT Γ-point phonons, permittivity and Born charges with their ground state (18 atoms, 48 k-points, further k-points of its own for the field's response): 35 s on 16 vCPUs (AMD EPYC).", "pydefect, finite-size charge corrections, 22 runs: 2 to 4 s each on 4 vCPUs, summing to 64 s.", "Its runs, timed or not, include those on the perfect crystal, and the semilocal search for the defect's structures."]}}